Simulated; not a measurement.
{"formula": "Na3Ba7Rh2", "space_group": "Cmmm", "property": "Bader charges", "method": {"name": "r²SCAN, with Bader's analysis of the density", "program": "our DFT code", "known_error": "In our tests on over 100 crystals, our DFT code's and VASP's mean charges of an element differed by 0.01 e in the median, and by about 0.3 e at most, in perchlorates, where our DFT code's match a calculation with all the electrons."}, "notes": ["Sites are numbered by element in the order of the structure's list, and are given only where an element's atoms differ by 0.05 e or more.", "A Bader charge is not an oxidation state: in a salt it's usually smaller, and in an alloy it also counts how the atoms share the space.", "Our own script averages the atoms' charges, and gives any maximum of the density on a bond between two like atoms of a non-metal or metalloid to those atoms.", "Electrons between the atoms, as in an electride, count as an atom's unless the density has a maximum there."], "values": {"mean_charges_e": {"Na": -0.53, "Ba": 0.78, "Rh": -1.95}, "charges_of_unlike_sites_e": {"Na1": -0.73, "Na2": -0.43, "Ba1": 0.83, "Ba2": 0.86, "Ba3": 0.86, "Ba4": 0.6}, "mean_basin_volumes_Å3": {"Na": 56.7, "Ba": 46.1, "Rh": 45.0}}, "structure": {"cell": {"a": 6.196, "b": 30.533, "c": 6.16}, "sites": [["Na", "2a", 0, 0, 0], ["Na", "4i", 0, 0.2055, 0], ["Ba", "2c", 0.5, 0, 0.5], ["Ba", "4i", 0, 0.4004, 0], ["Ba", "4j", 0, 0.1008, 0.5], ["Ba", "4j", 0, 0.3031, 0.5], ["Rh", "4j", 0, 0.3948, 0.5]], "relaxed_in": "r²SCAN", "starting_structure": "a calculated one from the Alexandria database"}, "ground_state": {"method": "r²SCAN", "program": "our DFT code", "energy_above_hull_meV_per_atom": 0, "magnetic_order": "none"}, "run_times": {"this_property": ["Our DFT code, r²SCAN single point with Bader charges (12 atoms, 168 k-points): 9 s on 16 vCPUs (AMD EPYC)."]}}